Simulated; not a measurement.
{"formula": "La5AuZn4", "space_group": "P4/mmm", "property": "relaxed structure and formation energy", "method": {"name": "r²SCAN", "program": "dft", "known_error": "On alloys and other crystals with few anions or none in our tests, it missed measured formation enthalpies by 0.05 eV per atom and volumes by 1.5% on average. Its competing phases and elements may have used any of our builds. Put on one zero, their energies agreed within 0.13 meV per atom in nine of ten, but about one magnetic run in fifty ended in another state."}, "notes": ["A learned potential took the relaxation's first steps, and DFT finished it. No distortion of lower symmetry was looked for, except any that an order of spins or orbitals brings, so the crystal may be unstable against one.", "The values with spin–orbit coupling rest on a further run, with no atom moved and the spins started along c. All the others leave it out.", "The hull is built from a list of measured and predicted phases of these elements, in the same method. Most of those were relaxed by a learned potential and then loosely by DFT, which in a few left the potential's cell as it was.", "In our tests the cohesive energies of 22 transition metals missed by 0.4 eV per atom on average, and a compound carries its elements' errors in proportion.", "The states at the Fermi level are averaged over about 0.1 eV.", "A label such as La1 counts that element's sites, in the structure's order.", "The formation energy is relative to double hcp La, fcc Au and hcp Zn.", "Our list of phases has no other structure of this formula, so none was compared."], "caution": "Some of these results are doubtful; see the notes after them.", "values": {"formation_energy_eV_per_atom": -0.435, "energy_above_hull_meV_per_atom": 7, "cohesive_energy_eV_per_atom": 3.33, "band_gap_eV": 0.0, "states_at_fermi_level_per_eV_per_atom": 0.89, "unenhanced_sommerfeld_coefficient_mJ_per_K2_per_mol_of_atoms": 2.09, "density_g_per_cm3": 7.22, "volume_Å3_per_atom": 26.51, "magnetic_order": "ferrimagnetic", "kind_of_order_is_decided_in_this_method": false, "net_moment_μB_per_formula_unit": 0.02, "formation_energy_with_spin_orbit_eV_per_atom": -0.439, "band_gap_with_spin_orbit_eV": 0.0, "states_at_fermi_level_with_spin_orbit_per_eV_per_atom": 0.88, "dimensions_of_bonding": 3, "is_polar": false, "nearest_neighbours_Å": {"La–Zn": 3.22, "La–Au": 3.26}, "neighbours": {"La1": "8 Zn at 3.26 Å and 6 La (2 at 3.74 and 4 at 3.77 Å)", "La2": "8 Zn (4 at 3.22 and 4 at 3.25 Å) and 6 La (1 at 3.72, 1 at 3.74 and 4 at 3.77 Å)", "La3": "4 Au at 3.26 Å, 4 Zn at 3.28 Å and 6 La (1 at 3.72, 1 at 3.75 and 4 at 3.77 Å)", "Au": "8 La at 3.26 Å [cube]", "Zn1": "8 La (4 at 3.25 and 4 at 3.26 Å)", "Zn2": "8 La (4 at 3.22 and 4 at 3.28 Å)"}, "shortest_distances_of_other_pairs_Å": {"Zn–Zn": 3.67, "Au–Au": 3.77, "Au–Zn": 3.79}, "lowest_mixture_of_other_formulas": [{"formula": "LaZn", "space_group": "Pm-3m", "share_of_atoms": 0.8, "formation_energy_eV_per_atom": -0.329, "structure_is_from": "the Materials Project"}, {"formula": "LaAu", "space_group": "Cmcm", "share_of_atoms": 0.2, "formation_energy_eV_per_atom": -0.9, "structure_is_from": "the Materials Project"}], "energy_above_that_mixture_meV_per_atom": 7}, "structure": {"cell": {"a": 3.769, "c": 18.661}, "sites": [["La", "1a", 0, 0, 0], ["La", "2g", 0, 0, 0.2004], ["La", "2g", 0, 0, 0.3996], ["Au", "1d", 0.5, 0.5, 0.5], ["Zn", "2h", 0.5, 0.5, 0.1005], ["Zn", "2h", 0.5, 0.5, 0.2971]], "relaxed_in": "r²SCAN", "before_relaxation": {"source": "a calculated one from the Alexandria database", "space_group": "P4/mmm", "cell": {"a": 3.787, "c": 18.634}, "sites": [["La", "1a", 0, 0, 0], ["La", "2g", 0, 0, 0.2007], ["La", "2g", 0, 0, 0.3993], ["Au", "1d", 0.5, 0.5, 0.5], ["Zn", "2h", 0.5, 0.5, 0.1007], ["Zn", "2h", 0.5, 0.5, 0.2963]]}}, "notes_on_the_results": {"notes": ["The relaxed crystal is itself among the listed phases, one from Alexandria.", "The magnetic order is undecided, since a rougher run with opposed spins, which are slight within the atomic spheres, ended near or below parallel spins and wasn't followed up. DFT often gives a metal weak moments that the real one lacks, so this one's may not be real."]}, "run_times": {"relaxation_and_ground_state": ["The learned potential PET-MAD, first guess at the structure, which DFT may not use (10 atoms): 9 s on 4 vCPUs (Intel Xeon).", "r²SCAN single point, 7 runs (10 atoms): from 13 s (128 k-points, light settings) to 38 s (196 k-points, spin-polarised, light settings) on 4 vCPUs (AMD EPYC), summing to 2.7 min.", "r²SCAN single point, 5 runs (spin-polarised): from 14 s (20 atoms, 64 k-points, light settings) to 68 s (20 atoms, 98 k-points, light settings) on 16 vCPUs (AMD EPYC), summing to 2.7 min.", "r²SCAN relaxation (10 atoms, 144 k-points, spin-polarised, 4 steps): 21 s on 16 vCPUs (AMD EPYC).", "r²SCAN single point with band energies (10 atoms, 507 k-points, bands at 100 k-points, spin-polarised): 38 s on 16 vCPUs (AMD EPYC).", "r²SCAN single point with density of states (10 atoms, 98 k-points, 784-point k-mesh for the density of states, spin-polarised): 23 s on 16 vCPUs (AMD EPYC).", "r²SCAN+SOC single point with density of states (10 atoms, 98 k-points, 784-point k-mesh for the density of states): 64 s on 16 vCPUs (AMD EPYC).", "Together these used 94 vCPU-minutes."]}}